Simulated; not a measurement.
{"formula": "CaMg2Sn2", "space_group": "I4/mmm", "property": "orbital make-up of the electronic states", "method": {"name": "r²SCAN, with Löwdin's projections of the states", "program": "our DFT code", "known_error": "In our tests on 61 crystals, our DFT code and VASP agreed within 0.05 eV on a centre and 1 point on a share nine times in ten, but another choice of orbitals often changes a share by 10 to 60% of itself, and typically moves a centre by 0.1 eV, or by 0.3 for an early metal's d and 0.7 for a metal's p."}, "notes": ["Our DFT code projects the states on free atoms' orbitals, made orthogonal by Löwdin's method, and our own script averages over energy, so counts and shares are approximate.", "A shell's centre is the mean energy of the middle 80% of its filled states, over all its element's atoms, and its marks are the means around their 10% and 90% points. Its count includes its share of the bonds, so a formally empty shell has one too.", "Energies are from the Fermi level, and states are counted down to −17 eV. A shell may have gaps between its marks, so its centre is a mean and needn't be a level. Weight in a distant band can pull a mark far out, and the centre too.", "Densities of states are of both spins, and are converged to about 5%, except beside narrow peaks and in dips. Those at the Fermi level are averaged over about 0.1 eV, so beside a steep edge they take in its tail.", "The rest of the states lies in shells that aren't named, such as most elements' outer s, or in no orbital, as between the atoms. Most metals' empty p shells aren't projected on, so their neighbours' counts and shares take in part of that weight.", "The empty d shell of Ca is projected on for the shares, and not for the counts.", "The d shell of Ca is wide enough to take in part of the neighbours' states, so its weight at the Fermi level can be too high.", "These states are calculated without spin–orbit coupling, which would split Sn 5p."], "structure": {"cell": {"a": 4.655, "c": 12.422}, "sites": [["Ca", "2a", 0, 0, 0], ["Mg", "4d", 0, 0.5, 0.25], ["Sn", "4e", 0, 0, 0.3863]], "relaxed_in": "r²SCAN", "starting_structure": "a calculated one from the Alexandria database"}, "values": {"filled_shells": {"Sn 5s": {"electrons_per_atom": 1.6, "centre_eV": -7.94, "lower_mark_eV": -9.3, "upper_mark_eV": -4.1}, "Sn 5p": {"electrons_per_atom": 4.0, "centre_eV": -2.66, "lower_mark_eV": -5.1, "upper_mark_eV": -0.9}}, "states_at_the_fermi_level_per_eV_per_atom": 0.29, "mean_states_per_eV_per_atom_in_ranges_from_the_fermi_level": {"−1.5 to 0 eV": 0.27, "−0.3 to 0 eV": 0.26, "0 to 0.3 eV": 0.4, "0 to 1.5 eV": 0.39}, "shares_at_the_fermi_level_percent": {"Sn 5p": 50, "Ca 3d": 19, "Sn 5s": 7, "the rest": 24}, "states_at_the_fermi_level_per_eV_per_atom_of_its_element": {"Ca 3d": 0.28, "Sn 5s": 0.053, "Sn 5p": 0.36}}, "ground_state": {"method": "r²SCAN", "program": "our DFT code", "energy_above_hull_meV_per_atom": 58, "magnetic_order": "none"}, "notes_on_the_results": {"notes": ["Within 1.5 eV of the Fermi level the density of states, per eV and atom and averaged over about 0.1 eV, is highest (0.52) at the lower end of that range. Within 1.5 eV of the Fermi level it is lowest (0.23) at −0.70 eV."]}, "run_times": {"this_property": ["Our DFT code, r²SCAN single point with density of states, 2 runs (5 atoms, 8×8×8 k-mesh, 15×15×15 k-mesh for the density of states): 25 to 27 s each on 4 vCPUs (AMD EPYC).", "Of these, the runs added for the analysis of the shells (methods run: r²SCAN) used 1.8 vCPU-minutes.", "Of these, the runs added for the analysis of the Fermi level (methods run: r²SCAN) used 1.7 vCPU-minutes.", "A calculation may also rest on runs that weren't added for it."]}}